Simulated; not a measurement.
{"formula": "CdGa2Se4", "space_group": "I-4", "property": "band gap", "method": {"name": "HSE06, without phonons or spin–orbit coupling, but for the values that name the coupling", "program": "dft", "known_error": "In our tests on 150 semiconductors to which it gave 1 to 4 eV, HSE06 missed the measured gap by 0.3 eV on average, and was up to about 1 eV too narrow in ionic ones."}, "notes": ["The change that spin–orbit coupling makes to the gap is from HSE06 made self-consistent with it.", "In our tests on 16 gaps under 4 eV, HSE06 with the coupling was 0.2 eV narrower than measured on average, and it can be 1 eV narrower in an ionic crystal."], "caution": "The crystal's structure or ground state is in some doubt; see the notes after the results.", "structure": {"cell": {"a": 5.764, "c": 10.745}, "sites": [["Cd", "2a", 0, 0, 0], ["Ga", "2b", 0, 0, 0.5], ["Ga", "2c", 0, 0.5, 0.25], ["Se", "8g", 0.2399, 0.2251, 0.3611]], "relaxed_in": "r²SCAN+rVV10", "starting_structure": "a measured one from the Crystallography Open Database"}, "values": {"band_gap_eV": 2.44, "gap_type": "direct", "valence_top_at": "Γ", "conduction_bottom_at": "Γ", "least_direct_gap_eV": 2.44, "band_gap_with_spin_orbit_eV": 2.29, "least_direct_gap_with_spin_orbit_eV": 2.29}, "measured": ["The measured band gap is 2.43 eV, at an unstated temperature, taken here to be of the form with space group I-4 (quoted by Kim et al., Scientific Data, 2020).", "A measured gap includes the effects of vibrations and of spin–orbit coupling, which usually narrow it, and an optical one is lower again by the exciton's binding. Where the gap is indirect, a value that isn't said to be direct or indirect may be the lowest direct gap.", "Measured: band gap 2.43 eV (defect chalcopyrite, 298 K).", "Measured: smallest direct gap 2.43 eV (optical absorption).", "Measured: smallest direct gap 2.32 eV (thiogallate, 300 K, allowed transition, optical)."], "ground_state": {"method": "r²SCAN+rVV10", "program": "dft", "energy_above_hull_meV_per_atom": 0, "band_gap_eV": 1.96, "magnetic_order": "none"}, "notes_on_the_results": {"notes": ["The remaining notes are on the crystal's structure and ground state.", "Only estimates put some other structures of this formula higher, so one may still be lower. They rest partly on a stored DFT result in the DFT code's r²SCAN+D4, shifted by a fit to the scale of the DFT code's r²SCAN+rVV10, and partly on a structure that a learned potential relaxed, and DFT didn't."]}, "run_times": {"this_property": ["HSE06 single point (7 atoms, 4×4×4 k-mesh): 20 s on 16 vCPUs (AMD EPYC).", "r²SCAN+SOC single point with band energies (7 atoms, 32 k-points, with a search for the band edges over many further k-points): 17 s on 16 vCPUs (AMD EPYC).", "HSE06+SOC single point (7 atoms, 4×4×4 k-mesh): 97 s on 16 vCPUs (AMD EPYC).", "r²SCAN single point, 2 runs (7 atoms): 7 s (4×4×4 k-mesh) and 13 s (245 k-points) on 4 vCPUs (AMD EPYC).", "r²SCAN single point with band energies, 2 runs (7 atoms, 4×4×4 k-mesh): 8 s (bands at 3 k-points) and 12 s (bands at 62 k-points) on 4 vCPUs (AMD EPYC).", "Together these used 38 vCPU-minutes."]}}